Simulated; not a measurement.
{"formula": "Bi2Te3", "space_group": "R-3m", "property": "Raman spectrum", "method": {"name": "harmonic modes at Γ, from force constants by displacements in r²SCAN+rVV10, and Born charges by perturbation theory in r²SCAN", "program": "The DFT code, with our own scripts for the modes and their symmetries", "known_error": "In our tests on 40 insulators, half of 110 measured Raman lines were met within 1.4%, and nine in ten within 7%."}, "notes": ["The lines' areas aren't calculated.", "The vibrations are calculated without spin–orbit coupling, which can shift them with such heavy atoms.", "The remaining notes are on the crystal's structure and ground state.", "The ground state's two gaps alone don't show whether spin–orbit coupling has inverted the bands.", "Without spin–orbit coupling, the gap in r²SCAN+rVV10 of a compound of Pb, Bi or Po can be far wider than the real one, as it is in PbTe and Bi₂Te₃.", "With spin–orbit coupling a gap in r²SCAN+rVV10 is usually too narrow, unless the bands are inverted, so it needn't be nearer the real one than the gap without."], "caution": "The crystal's structure or ground state is in some doubt; see the notes after the results.", "structure": {"cell": {"a": 4.393, "c": 31.47}, "sites": [["Bi", "6c", 0, 0, 0.3982], ["Te", "3a", 0, 0, 0], ["Te", "6c", 0, 0, 0.2141]], "relaxed_in": "r²SCAN+rVV10", "starting_structure": "a measured one from the Crystallography Open Database"}, "values": {"lines_allowed_by_symmetry": 4, "strongest_line_cm-1": null, "strongest_line_percent_of_area": null, "strongest_line_efficiency_1e-9_per_cm_per_sr": null, "total_efficiency_1e-9_per_cm_per_sr": null, "lines": [{"frequency_cm-1": 38, "symmetry": "Eg", "kinetic_energy_and_motion": "Bi 72%, Te 28%"}, {"frequency_cm-1": 61, "symmetry": "A1g", "kinetic_energy_and_motion": "Bi 54%, Te 46%"}, {"frequency_cm-1": 109, "symmetry": "Eg", "kinetic_energy_and_motion": "Te 72%, Bi 28%"}, {"frequency_cm-1": 146, "symmetry": "A1g", "kinetic_energy_and_motion": "Te 54%, Bi 46%"}], "optical_modes_by_where_symmetry_allows_them": {"Raman": "2A1g + 2Eg", "infrared": "2A2u + 2Eu"}, "mean_electronic_permittivity": 24.24}, "measured": ["The measured highest Raman-active phonon that isn't an LO mode is 134 cm⁻¹, by Raman scattering, on a single crystal (Richter et al., Physica Status Solidi B, 1977).", "A measured frequency includes anharmonicity, which a harmonic one leaves out, and a mode that the measurement doesn't see can lie higher.", "Measured: electronic permittivity 85 (single crystal, in the basal plane, infrared optics).", "Measured: electronic permittivity 50 (along c)."], "ground_state": {"method": "r²SCAN+rVV10", "program": "dft", "energy_above_hull_meV_per_atom": 0, "magnetic_order": "none"}, "notes_on_the_results": {"notes": ["This crystal's measured lines, matched by symmetry and order, are as quoted by Cheng et al. (arXiv:1805.08386) and as quoted by Boulares et al. (arXiv:1709.05330; at 15 K).", "With the k-points that this response needs, the cell is over our size limit.", "A separate calculation of its harmonic spectrum, by frozen waves, found no imaginary mode at its own wavevectors.", "The remaining notes are on the crystal's structure and ground state.", "Learned potentials relaxed some other structures of this formula and put them higher, and DFT didn't calculate them, so one may still be lower."]}, "run_times": {"this_property": ["r²SCAN+rVV10 finite-difference Γ-point phonons with their ground state (5 atoms, 338 k-points): 82 s on 16 vCPUs (Intel Xeon).", "r²SCAN DFPT permittivity and Born charges with their ground state (5 atoms, 338 k-points, 4,096-point k-mesh for the field's response in a reduced basis): 35 min on 32 vCPUs (Intel Xeon).", "r²SCAN DFPT Raman tensors and χ⁽²⁾ with their ground state, out of memory (5 atoms, 64 k-points): 2.9 min on 32 vCPUs (AMD EPYC).", "Together these used 21 vCPU-hours."]}}